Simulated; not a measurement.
{"formula": "Y3Zr", "space_group": "P-6m2", "property": "relaxed structure and formation energy", "method": {"name": "r²SCAN", "program": "dft", "known_error": "On alloys and other crystals with few anions or none in our tests, it missed measured formation enthalpies by 0.05 eV per atom and volumes by 1.5% on average. Its competing phases and elements may have used any of our builds. Put on one zero, their energies agreed within 0.13 meV per atom in nine of ten, but about one magnetic run in fifty ended in another state."}, "notes": ["A learned potential took the relaxation's first steps, and DFT finished it. No distortion of lower symmetry was looked for, except any that an order of spins or orbitals brings, so the crystal may be unstable against one.", "The hull is built from a list of measured and predicted phases of these elements, in the same method. Most of those were relaxed by a learned potential and then loosely by DFT, which in a few left the potential's cell as it was.", "In our tests the cohesive energies of 22 transition metals missed by 0.4 eV per atom on average, and a compound carries its elements' errors in proportion.", "The states at the Fermi level are averaged over about 0.1 eV.", "A label such as Y1 counts that element's sites, in the structure's order.", "The formation energy is relative to hcp Y (ferromagnetic in r²SCAN, unlike the real metal; the moments lower that metal by about 40 meV per Y atom) and ω-Zr (lower in r²SCAN than its usual form).", "Our list of phases has no other structure of this formula, so none was compared.", "r²SCAN can give a metal moments that are too large, or that the real one lacks, and can choose the wrong order."], "values": {"formation_energy_eV_per_atom": 0.078, "energy_above_hull_meV_per_atom": 78, "cohesive_energy_eV_per_atom": 4.44, "band_gap_eV": 0.0, "states_at_fermi_level_per_eV_per_atom": 0.77, "unenhanced_sommerfeld_coefficient_mJ_per_K2_per_mol_of_atoms": 1.81, "density_g_per_cm3": 4.86, "volume_Å3_per_atom": 30.56, "magnetic_order": "antiferromagnetic", "kind_of_order_is_decided_in_this_method": true, "net_moment_μB_per_formula_unit": 0.0, "dimensions_of_bonding": 3, "is_polar": false, "nearest_neighbours_Å": {"Y–Zr": 3.32, "Y–Y": 3.55}, "neighbours": {"Y1": "12 Y (6 at 3.55 and 6 at 3.62 Å) [anticuboctahedron]", "Y2": "3 Zr at 3.32 Å and 9 Y (6 at 3.55 and 3 at 3.62 Å) [anticuboctahedron]", "Zr": "6 Y at 3.32 Å and 6 Zr at 3.55 Å [anticuboctahedron]"}, "lowest_mixture_of_other_formulas": [{"formula": "Y", "share_of_atoms": 0.75}, {"formula": "Zr", "share_of_atoms": 0.25}], "energy_above_that_mixture_meV_per_atom": 78}, "structure": {"cell": {"a": 3.55, "c": 11.203}, "sites": [["Y", "1a", 0, 0, 0], ["Y", "2h", "1/3", "2/3", 0.2667], ["Zr", "1b", 0, 0, 0.5]], "relaxed_in": "r²SCAN", "before_relaxation": {"source": "a calculated one from the Alexandria database", "space_group": "P-6m2", "cell": {"a": 3.531, "c": 11.09}, "sites": [["Y", "1a", 0, 0, 0], ["Y", "2h", "1/3", "2/3", 0.2649], ["Zr", "1b", 0, 0, 0.5]]}}, "run_times": {"relaxation_and_ground_state": ["The learned potential PET-MAD, first guess at the structure, which DFT may not use (4 atoms): 16 s on 4 vCPUs (Intel Xeon).", "r²SCAN single point, 13 runs: from 7 s (4 atoms, 400 k-points, light settings) to 1.8 min (8 atoms, 200 k-points, spin-polarised, light settings) on 4 vCPUs (AMD EPYC), summing to 8.2 min.", "r²SCAN single point (16 atoms, 144 k-points, spin-polarised, light settings): 45 s on 16 vCPUs (AMD EPYC).", "r²SCAN relaxation (4 atoms, 484 k-points, spin-polarised, 5 steps): 32 s on 4 vCPUs (AMD EPYC).", "r²SCAN relaxation, 4 runs (spin-polarised, 4 steps): from 14 s (8 atoms, 242 k-points) to 68 s (8 atoms, 1,083 k-points) on 16 vCPUs (AMD EPYC), summing to 2.1 min.", "r²SCAN single point (8 atoms, 200 k-points, spin-polarised, light settings): 6.3 min on 4 vCPUs (AMD EPYC).", "r²SCAN single point with band energies (8 atoms, 1,083 k-points, bands at 107 k-points, spin-polarised): 40 s on 16 vCPUs (AMD EPYC).", "Together these used 2.0 vCPU-hours."]}}